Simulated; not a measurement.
{"formula": "TiNiB3", "space_group": "Cmcm", "property": "plasma frequency and Fermi velocity", "method": {"name": "r²SCAN", "program": "The DFT code and BoltzTraP2 26.3.1", "known_error": "In our tests on 28 metals, its plasma frequencies missed the measured ones by 13% in the median and were mostly too high, most of all in the magnets Fe and FeSn, at 1.7 and 2.6 times the measured."}, "notes": ["BoltzTraP2 interpolated the bands from 422 irreducible k-points. The sums over the Fermi surface are at 300 K, without spin–orbit coupling. The plasma frequency is Drude's, unscreened. All electrons are taken to have one mean free path λ, which isn't calculated. Correlations that make electrons heavier are left out.", "These are the figures of the magnetic order that is given, and can change much with that order."], "caution": "The crystal's structure or ground state is in some doubt; see the notes after the results.", "structure": {"cell": {"a": 3.148, "b": 17.602, "c": 3}, "sites": [["Ti", "4c", 0, 0.0757, 0.25], ["Ni", "4c", 0, 0.7934, 0.25], ["B", "4c", 0, 0.3751, 0.25], ["B", "4c", 0, 0.475, 0.25], ["B", "4c", 0, 0.6767, 0.25]], "relaxed_in": "r²SCAN", "starting_structure": "a calculated one from the Alexandria database"}, "values": {"plasma_frequency_eV": 3.35, "rms_fermi_velocity_1e5_m_per_s": 3.4, "resistivity_times_mean_free_path_1e-16_ohm_m2": 16.2, "lowest_plasma_frequency_eV": 3.19, "highest_plasma_frequency_eV": 3.46, "resistivity_times_mean_free_path_along_best_axis_1e-16_ohm_m2": 15.3, "resistivity_times_mean_free_path_along_worst_axis_1e-16_ohm_m2": 17.5, "spin_polarisation_of_current_percent": 20}, "ground_state": {"method": "r²SCAN", "program": "dft", "energy_above_hull_meV_per_atom": 46, "magnetic_order": "ferromagnetic", "kind_of_order_is_decided_in_this_method": false}, "notes_on_the_results": {"notes": ["The plasma frequency is 3.46 eV along b, 3.38 along c and 3.19 along a, with a root mean square of 3.35.", "The resistivity times λ is 15.3 × 10⁻¹⁶ Ω m² along c, 16.1 along b and 17.5 along a, with a harmonic mean of 16.2.", "The mean plasma frequency is 2.59 eV for the majority spin and 2.12 eV for the minority spin, which add in squares. In these sums the two spins have 0.19 and 0.12 states per eV and atom, with root-mean-square velocities of 3.36 and 3.46 × 10⁵ m/s. With one relaxation time, the current's spin polarisation is 20%, in favour of the majority spin.", "The remaining notes are on the crystal's structure and ground state.", "The magnetic order is undecided, since the lowest states are too close to rank with confidence. DFT often gives a metal weak moments that the real one lacks, so this one's may not be real."]}, "run_times": {"this_property": ["r²SCAN single point with band energies, 3 runs (10 atoms, 1,056 k-points, spin-polarised): from 15 s (bands at 162 k-points) to 21 s (bands at 422 k-points) on 16 vCPUs (AMD EPYC), summing to 55 s.", "BoltzTraP2, band interpolation and Boltzmann transport, 2 runs (10 atoms): 4 s (8 bands, 162 irreducible k-points) and 5 s (9 bands, 422 irreducible k-points) on 4 vCPUs (Intel Xeon).", "Together these used 15 vCPU-minutes."]}}